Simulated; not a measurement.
{"formula": "Ag2BeGeS4", "space_group": "I-4", "property": "Raman spectrum", "method": {"name": "harmonic modes at Γ, from force constants, Born charges and Raman tensors by perturbation theory in r²SCAN, with Placzek's formula for a powder's areas at 532 nm and 300 K, off resonance", "program": "The DFT code, with our own scripts for the modes, their symmetries and their areas", "known_error": "In our tests on 40 insulators, half of 110 measured Raman lines were met within 1.4%, and nine in ten within 7%; the line of largest area was the one that is measured strongest in 8 of 10 crystals (whose spectra we took from memory), and no efficiency was set against a measured one."}, "notes": ["Strongest means of largest area. Widths aren't calculated, and a narrow line may stand taller.", "Stability away from Γ wasn't calculated.", "The remaining notes are on the crystal's structure and ground state.", "r²SCAN puts Cu's and Ag's filled d levels too high, so such a compound's gap is typically 0.6 to 1.1 eV too narrow, and can close."], "caution": "Some of these results are doubtful; see the notes after them.", "structure": {"cell": {"a": 5.668, "c": 9.839}, "sites": [["Ag", "2a", 0, 0, 0], ["Ag", "2c", 0, 0.5, 0.25], ["Be", "2b", 0, 0, 0.5], ["Ge", "2d", 0, 0.5, 0.75], ["S", "8g", 0.1941, 0.2425, 0.6193]], "relaxed_in": "r²SCAN", "starting_structure": "a calculated one, made by putting other elements into a structure from the Materials Project or the Crystallography Open Database and relaxing it with the learned potential PET-OMat"}, "values": {"lines_allowed_by_symmetry": 15, "strongest_line_cm-1": 362, "strongest_line_percent_of_area": 49, "strongest_line_efficiency_1e-9_per_cm_per_sr": 4400, "total_efficiency_1e-9_per_cm_per_sr": 8900, "lines": [{"frequency_cm-1": 37, "symmetry": "E", "area_percent_of_strongest": null, "kinetic_energy_and_motion": "Ag 83%"}, {"frequency_cm-1": 76, "symmetry": "B", "area_percent_of_strongest": 7, "kinetic_energy_and_motion": "Ag 46%, Ge 30%, S 21%"}, {"frequency_cm-1": 113, "symmetry": "E", "area_percent_of_strongest": 6, "kinetic_energy_and_motion": "Ag 46%, Ge 30%, S 22%"}, {"frequency_cm-1": 217, "symmetry": "E", "area_percent_of_strongest": 22, "kinetic_energy_and_motion": "S 68%, Ge 16%"}, {"frequency_cm-1": 219, "symmetry": "B", "area_percent_of_strongest": 8, "kinetic_energy_and_motion": "S 74%, Ge 21%"}, {"frequency_cm-1": 223, "symmetry": "E", "area_percent_of_strongest": 17, "kinetic_energy_and_motion": "S 77%"}, {"frequency_cm-1": 287, "symmetry": "A", "area_percent_of_strongest": 23, "kinetic_energy_and_motion": "S 100%"}, {"frequency_cm-1": 362, "symmetry": "A", "area_percent_of_strongest": 100, "kinetic_energy_and_motion": "S 100%; stretches Ge–S"}, {"frequency_cm-1": 377, "symmetry": "E", "area_percent_of_strongest": 8, "kinetic_energy_and_motion": "S 73%, Ge 27%; stretches Ge–S"}, {"frequency_cm-1": 512, "symmetry": "E", "area_percent_of_strongest": "<1", "kinetic_energy_and_motion": "Be 85%; stretches Be–S"}], "other_lines_cm-1": [58, 248, 276, 374, 474], "optical_modes_by_where_symmetry_allows_them": {"Raman": "3A", "Raman and infrared": "6B + 6E"}, "mean_electronic_permittivity": 6.46}, "ground_state": {"method": "r²SCAN", "program": "dft", "energy_above_hull_meV_per_atom": 0, "magnetic_order": "none"}, "notes_on_the_results": {"notes": ["Of the 15 lines, 10 are described in full. What is described has about 94% of the area, and takes in the 8 strongest above 50 cm⁻¹.", "Its lines under 50 cm⁻¹ aren't counted among the strongest, in the shares or in the efficiencies. They lie close to the laser's own line, and their areas go nearly as the inverse square of an unsure frequency. As calculated, and in percent of the strongest line above 50 cm⁻¹, the area is 2 at 37 cm⁻¹.", "With a least direct gap of only 1.96 eV in r²SCAN, the Raman strengths are rough, and in our test a gap of 1.2 eV gave ZnO the wrong strongest line. They grow fast as a gap narrows, so any error in the gap shows in them, and a laser of 2.33 eV that is near the real gap, or above it, gives other strengths, by resonance.", "Polar modes are given at their transverse frequencies, with only the Raman area that is scattered near those. Their longitudinal and oblique waves scatter at other frequencies, up to 542 cm⁻¹, and are left out of the lines, the total and the shares."]}, "run_times": {"this_property": ["r²SCAN DFPT Γ-point phonons, permittivity and Born charges with their ground state (8 atoms, 5×5×5 k-mesh, 6×6×6 k-mesh for the field's response in a reduced basis): 1.9 min on 16 vCPUs (AMD EPYC).", "r²SCAN DFPT Raman tensors and χ⁽²⁾ with their ground state (8 atoms, 4×4×4 k-mesh, 6×6×6 k-mesh for the field's response in a reduced basis): 6.5 min on 16 vCPUs (AMD EPYC).", "Together these used 2.3 vCPU-hours."]}}